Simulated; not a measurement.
{"formula": "BaSr3Sb3", "space_group": "P2_13", "property": "Bader charges", "method": {"name": "r²SCAN+rVV10, with Bader's analysis of the density", "program": "our DFT code", "known_error": "In our tests on over 100 crystals, our DFT code's and VASP's mean charges of an element differed by 0.01 e in the median, and by about 0.3 e at most, in perchlorates, where our DFT code's match a calculation with all the electrons."}, "notes": ["A Bader charge is not an oxidation state: in a salt it's usually smaller, and in an alloy it also counts how the atoms share the space.", "Our own script averages the atoms' charges, and gives any maximum of the density on a bond between two like atoms of a non-metal or metalloid to those atoms.", "Electrons between the atoms, as in an electride, count as an atom's unless the density has a maximum there.", "The values leave out spin–orbit coupling."], "caution": "The crystal's structure or ground state is in some doubt; see the notes after the results.", "structure": {"cell": {"a": 10.077}, "sites": [["Ba", "4a", 0.3228, 0.3228, 0.3228], ["Sr", "4a", 0.0723, 0.0723, 0.0723], ["Sr", "4a", 0.5722, 0.5722, 0.5722], ["Sr", "4a", 0.825, 0.825, 0.825], ["Sb", "12b", 0.0053, 0.75, 0.1304]], "relaxed_in": "r²SCAN+rVV10", "starting_structure": "a calculated one from the Alexandria database"}, "values": {"mean_charges_e": {"Ba": 1.22, "Sr": 1.38, "Sb": -1.79}, "mean_basin_volumes_Å3": {"Ba": 29.1, "Sr": 21.8, "Sb": 53.7}}, "ground_state": {"method": "r²SCAN+rVV10", "program": "our DFT code", "energy_above_hull_meV_per_atom": 50, "magnetic_order": "none"}, "notes_on_the_results": {"notes": ["The remaining notes are on the crystal's structure and ground state.", "The ground state's Fermi level lies about 0.5 eV below a gap of about 1.5 eV, with 4 holes between them for every 28 atoms.", "Spin–orbit coupling takes the ground state's density of states at the Fermi level from 0.91 to 0.68 per eV per atom. So large a change may come from a sharp peak, and is then unreliable."]}, "run_times": {"this_property": ["Our DFT code, r²SCAN+rVV10 single point with Bader charges (28 atoms, 5×5×5 k-mesh): 40 s on 16 vCPUs (Intel Xeon)."]}}